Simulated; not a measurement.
{"fragment": "SiF2CH3", "formula": "SiCH3F2", "face": "Mo₅Si₃(110)", "about": "Part of a network of reactions for the thermal atomic layer deposition of Mo5Si3 on itself. The slab was cut from the crystal at rev-vdW-DF2's lattice (a = 9.661, c = 4.905 Å), and is 6.8 Å thick, with its lowest 39% of atoms held and Si outermost. In rev-vdW-DF2 it had the lowest surface energy of 18 endings of 3 low-index faces that aren't polar, each in its smallest cell, at chemical potentials midway between those of the film's equilibria with its two neighbouring solids. In rev-vdW-DF2's tests of this slab with Cl, CO and an adatom, a finer k-mesh than the energies' moved an energy of adsorption by up to 0.01 eV (0.7%), a wider cell (where the site was the same) by 0.010 eV (0.5%), and more held layers by 0.11 eV (5.8%), where the percentages are of those energies' mean size.", "method": "Plane-wave PAW DFT. rev-vdW-DF2 made the structures and vibrations, from starts that learned potentials proposed, and r²SCAN+rVV10, optB88-vdW and RPBE are single points on those structures. optB88-vdW is close kin to rev-vdW-DF2, so their agreement shows little, and RPBE has no dispersion, so it binds large fragments too weakly. A star marks what is adsorbed. Each fragment is alone in its cell on a clean face, where a film that grows is crowded and rough. Energies are electronic, with no zero-point energy unless they say so. The slab is Mo30Si24, with its lowest 21 atoms held, in a cell of 1.01 nm² by 25 Å, with a dipole correction. Its k-mesh is 2×2 shifted for structures and 3×3 for energies, which are extrapolated from a Gaussian smearing of 0.2 eV. Each energy had a search for lower electronic states. rev-vdW-DF2's also tested for a magnet, and the other methods have spin only where it found one. Free molecules and solids were relaxed in rev-vdW-DF2 too, in cells and meshes of their own, and each method has one cutoff for them and the slab. Atoms count as bonded within 1.22 times the sum of their covalent radii plus 0.1 Å, and hollows of different stacking aren't told apart. Wavenumbers are with the slab held still, so by the reduced mass the stretch of a bond to one of its atoms is too low, by up to about half where that atom is much the lighter.", "search": "The learned potential PET-MAD relaxed 112 starts, which were made by docking it at random sites. It then tried 64 changes to the lowest. Another learned potential relaxed 144 more starts. DFT relaxed 5 of the proposed structures.", "known_errors": ["Against 9 binding energies of H, O and small molecules on Ru, Rh and Ir, derived from measurements, the mean absolute error was 0.33 eV (29% of the mean size) in rev-vdW-DF2, 0.49 (43%) in r²SCAN+rVV10, 0.33 (29%) in optB88-vdW and 0.29 (25%) in RPBE. In rev-vdW-DF2, all of them were too strong. RPBE's error is mostly that of NH₃ and two alkanes, which it binds too weakly or not at all. In rev-vdW-DF2, 7 differences between them of over 0.2 eV (0.61 on average) were 25% off, and 100% had the right sign. So rev-vdW-DF2 missed our pass mark (0.2 eV and 25%, with differences under 50% off and 85% right in sign). Trends between faces are barely tested. No measured case had a halogen, a precursor or a large ligand, or was on Mo or a compound.", "A random 75 early fragments were searched again, about three times as hard and from another seed. In rev-vdW-DF2 that found a state over 0.1 eV lower (3% of a mean formation energy) in 6 of them, by at most 0.8 eV. The larger ones among them had had about 50 to 65 starts on PET-MAD, where later ones have 112."], "first_starts_that_became_something_else_on_PET-MAD": {"SiFCH3* + F*": 8}, "formation_energy_eV": {"reaction": "CH4(g) + SiH4(g) + 2 HF(g) → SiF2CH3* + 3.5 H2(g)", "rev-vdW-DF2": -3.18, "r²SCAN+rVV10": -3.39, "optB88-vdW": -3.32, "RPBE": -2.09, "range": "1.30 eV, 43% of their mean size (0.21 eV without RPBE)", "signs": "agree"}, "in_rev-vdW-DF2": {"bonded": "Si to 2 Mo; F to 1 Mo", "bonds_to_the_slab_Å": {"Si5–Mo(s)": [2.51, 3.12], "F7–Mo(s)": [2.37]}, "own_bonds_Å": {"C1–H2": 1.1, "C1–H3": 1.1, "C1–H4": 1.1, "C1–Si5": 1.87, "Si5–F6": 1.62, "Si5–F7": 1.7}, "bader_charge_e": -0.28, "bader_charges_e": {"C1": -0.72, "H2": 0.03, "H3": 0.02, "H4": 0.02, "Si5": 2.1, "F6": -0.87, "F7": -0.87}, "work_function_eV": {"clean": 4.92, "with_it": 4.97}, "d_band_centre_of_the_bonded_atoms_when_clean_eV": -0.32, "largest_move_of_a_slab_atom_Å": 0.14, "wavenumbers_cm-1": "34 67 97 146 153 168 181 241 287 369 619 692 748 757 818 1231 1393 1397 2934 3012 3019", "poses_and_their_eV_above_it_on_the_structures_mesh": [["Si to 2 Mo; F to 1 Mo", 0.0], ["Si to 1 Si", 0.37]], "structure_Å": "C1 0.00 0.00 2.73; H2 -0.52 -0.38 3.62; H3 0.58 -0.82 2.29; H4 0.70 0.79 3.04; Si5 -1.24 0.67 1.51; F6 -2.07 1.81 2.32; F7 -2.41 -0.55 1.47; Mo(s) -0.73 1.20 -0.89; Mo(s) -2.60 -0.81 -0.88"}, "run_times": ["a search for a fragment's poses with the learned potential PET-MAD (61 atoms): 423 s on 16 vCPUs (AMD EPYC).", "relaxations with a learned potential, and not DFT (61 atoms): 21 s on one shared H100.", "rev-vdW-DF2 relaxation of a slab, 6 runs (54 to 61 atoms): 20 to 294 s each on 16 vCPUs (AMD EPYC, Intel Xeon).", "rev-vdW-DF2 single point on a slab, with a search for lower electronic states, 3 runs (54 to 61 atoms): 17 to 227 s each on 16 vCPUs (AMD EPYC, Intel Xeon).", "r²SCAN+rVV10 single point on a slab, with a search for lower electronic states, 2 runs (54 to 61 atoms): 51 to 109 s each on 16 vCPUs (AMD EPYC, Intel Xeon).", "optB88-vdW single point on a slab, with a search for lower electronic states, 2 runs (54 to 61 atoms): 33 to 41 s each on 16 vCPUs (AMD EPYC, Intel Xeon).", "RPBE single point on a slab, with a search for lower electronic states, 2 runs (54 to 61 atoms): 40 to 41 s each on 16 vCPUs (Intel Xeon).", "rev-vdW-DF2 force constants of an adsorbate by finite differences in the DFT code, 2 runs (61 atoms): 210 to 496 s each on 16 vCPUs (AMD EPYC, Intel Xeon)."]}